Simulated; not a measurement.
{"formula": "ZnAs", "space_group": "Pbca", "property": "the gap and the moments in a hybrid functional", "method": {"name": "a hybrid functional, starting from the crystal as relaxed in r²SCAN", "program": "dft", "settings": {"hybrid": "PBE0"}, "run_in": "PBE0", "as_run": ["The DFT code calculated the crystal as relaxed in r²SCAN, with no atom moved, in PBE0, which has 25% exact exchange at every range, with the rest of exchange and correlation from PBE."], "in_general": "Bands and any moments are made self-consistent in the hybrid from the ground state's magnetic order, with atoms held and without spin–orbit coupling. The less a crystal screens, the more exact exchange it needs. In our tests against 125 nonmagnetic solids' measured gaps, HSE06 was mostly nearer where PBE0 gave under 5 eV, which averaged 0.5 too wide. PBE0 was nearer above. Beyond 6.5 eV both fell short. The DFT code gives the levels and the moments, and our own scripts find the band edges among them."}, "notes": ["The DFT code calculated the crystal as relaxed in r²SCAN, with no atom moved, in PBE0, which has 25% exact exchange at every range, with the rest of exchange and correlation from PBE."], "values": {"band_gap_by_PBE0_in_eV": 1.46}, "structure": {"cell": {"a": 5.676, "b": 7.24, "c": 7.563}, "sites": [["Zn", "8c", 0.0361, 0.1149, 0.1333], ["As", "8c", 0.1367, 0.5738, 0.8991]], "relaxed_in": "r²SCAN", "starting_structure": "a measured one from the Crystallography Open Database"}, "notes_on_the_results": {"notes": ["Band gap (PBE0): 1.46 eV, indirect, from a point near k = (0.45, 0, 0) to a point near k = (0.28, 0.24, 0.12). At their nearest, the two edges' k-points lie 0.30 Å⁻¹ apart. The least direct gap is 1.95 eV, at a point near k = (0.47, 0, 0). r²SCAN's own gap is 0.62 eV, and its least direct gap is 1.03 eV. Here k is in the reciprocal axes of the conventional cell."]}, "run_times": {"this_calculation": ["PBE0 single point (16 atoms, 54 k-points): 56 s on 16 vCPUs (Intel Xeon).", "PBE0 single point with band energies (16 atoms, 54 k-points, bands at 8 k-points): 82 s on 16 vCPUs (AMD EPYC).", "Together these used 37 vCPU-minutes."]}}